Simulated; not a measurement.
{"formula": "Cd3ZnSe4", "space_group": "P-43m", "property": "self-trapping of a carrier as a small polaron", "of": {"carrier": "electron"}, "method": {"name": "r²SCAN+rVV10 supercell at one k-point, searched from several distortions in PBEsol, with the carrier's self-interaction avoided by taking its energy from an orbital of the distorted, neutral cell and its forces from a run with a twentieth of it", "program": "VASP 6.6.1, with our DFT code for the permittivities", "known_error": "In 34 cases in oxides and halides, of which only three were free holes, it agreed with measurement on whether a carrier traps itself."}, "notes": ["A starting distortion around a single atom was calculated for Cd and Zn, and for no other element.", "The remaining notes are on the crystal's structure and ground state.", "The gap in r²SCAN+rVV10 is typically 20 to 30% too narrow, by our tests."], "structure": {"cell": {"a": 5.984}, "sites": [["Cd", "3c", 0, 0.5, 0.5], ["Zn", "1a", 0, 0, 0], ["Se", "4e", 0.2376, 0.2376, 0.2376]], "relaxed_in": "r²SCAN+rVV10", "starting_structure": "a calculated one from the Materials Project"}, "values": {"trapping_energy_eV": 0.0}, "ground_state": {"method": "r²SCAN+rVV10", "program": "our DFT code", "energy_above_hull_meV_per_atom": 9, "magnetic_order": "none"}, "notes_on_the_results": {"notes": ["The supercell has 48 atoms, and its images lie 10.4 Å apart. In that cell, at one mean-value k-point, away from Γ, VASP relaxed three starting distortions with PBEsol, in which none bound the electron, and then the likeliest of them with r²SCAN+rVV10. In r²SCAN+rVV10, at that k-point, the undistorted cell's lowest empty orbital is 61% on Se, 29% on Cd and 10% on Zn, counting only what lies within spheres about the atoms, which would miss much of it if it is s-like.", "No self-trapped electron was found. From the likeliest starting structure it spread too far to count as localised in both functionals, even when the forces that it exerts on the atoms were artificially increased. So the trapping energy is given as 0. A large polaron, wider than the cell, isn't ruled out."]}, "run_times": {"this_property": ["Our DFT code, r²SCAN single point, 2 runs (8 atoms): 8 s (54 k-points) and 8 s (256 k-points) on 4 vCPUs (AMD EPYC).", "Our DFT code, r²SCAN single point with band energies, 2 runs (8 atoms, 54 k-points): 7 s (bands at 2 k-points) and 9 s (bands at 19 k-points) on 4 vCPUs (AMD EPYC).", "Our DFT code, r²SCAN DFPT Γ-point phonons, permittivity and Born charges with their ground state (8 atoms, 108 k-points, 500-point k-mesh for the density and further k-points of its own for the field's response): 44 s on 16 vCPUs (AMD EPYC).", "pydefect, finite-size charge corrections: 3 s on 4 vCPUs (AMD EPYC)."]}}